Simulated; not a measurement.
{"material": "amorphous SiO₂/largely crystalline HfO₂ with an oxide layer of 75% Nb and 25% Ba", "family": "dipole layers between amorphous silica and largely crystalline hafnia", "design": {"dopant": "Nb", "codopant": "Ba", "share": 25}, "added_cations_1e14_per_cm2": {"Ba": 1.81, "Nb": 5.44}, "method": "Learned potentials made this structure. NEP89 quenched the two films, and PET-MAD relaxed them, and then, with every mass set to 25 u, melted the middle of the stack at 5000 K, held it at 3200 K for 4.5 ps, cooled it to 1400 K in 9 ps and then to 100 K, and relaxed it. r²SCAN at 500 eV (PAW, Γ point, dipole correction) then relaxed it for up to 12 steps, towards 0.12 eV/Å. Atoms tagged 0 stayed where the potentials put them, and those tagged 2 moved as one body. The undoped stacks' and crystalline oxides' values were calculated beforehand in the DFT code, with the same PAW files. A threshold shift is the vacuum step of a blank, which is the same stack with a layer of HfO₂, less this stack's.", "check_against_measurements": "This method missed its check: for six elements, differences between mean shifts were 0.32 V off, where 0.25 was allowed and predicting no change gives 0.44. That supports a large change's direction, and not its size. The other quantities are unchecked. No measured shift was compared for Ba. No measured shift was compared for Nb.", "limits": "There is no silicon channel, gate metal or fixed charge, and the layer was put at the interface by hand. The potentials have no explicit long-range electrostatics. PET-MAD's energies favour large dipoles more than r²SCAN's do, so it probably exaggerates differences between layers. The slab's free faces can set its gap. The melt's height is fixed by an assumed volume for each oxide, which the added thickness mostly repeats.", "note": "This is one small glass. Its step scatters from glass to glass by 0.6 to 1.2 V, depending on the layer, so only the mean of many is a prediction. A state's shares are as the DFT code divides it among the atoms, and another division would give other shares.", "zero_of_the_shifts": "The blank only adds HfO₂ to HfO₂, which should shift nothing, yet its vacuum step lies 0.26 ± 0.05 V from that of the stack with no layer, for an unknown cause. So the zero of these shifts is unsure by about that much, and those from the blank were mostly more negative than the measured ones.", "threshold_shift_of_all_cells_V": {"mean": -0.672, "standard_error": 0.066, "cells": 127, "mean_from_the_stack_with_no_layer": -0.406}, "r2SCAN": {"vacuum_step_hafnia_less_silica_eV": -0.339, "slab_gap_eV": 2.74, "highest_filled_state_shares": {"O": 0.94, "Si": 0.0, "Hf": 0.05, "Nb": 0.0, "Ba": 0.0}, "lowest_empty_state_shares": {"O": 0.34, "Si": 0.03, "Hf": 0.0, "Nb": 0.62, "Ba": 0.0}, "threshold_shift_V": -1.253, "largest_force_left_eV_per_angstrom": 0.1, "dopants": {"Ba": {"effective_coordination_number": 5.14, "oxygen_bond_angstrom": 2.667, "share_of_its_oxygens_on_Si": 0.5, "share_of_its_oxygens_on_Hf": 0.25}, "Nb": {"effective_coordination_number": 4.53, "oxygen_bond_angstrom": 1.915, "share_of_its_oxygens_on_Si": 0.22, "share_of_its_oxygens_on_Hf": 0.59}}, "Si_O_Si_bridges": 44, "oxygens_on_one_Si": 8, "O_O_bonds": 0}, "structure_from_the_learned_potentials": {"cell_angstrom": [10.5, 10.5, 30.0], "elements": "O O O Si O Si O Si O O O Si Si O Si O Si O O Si O O O Si Si O O O Si Si O Si O Si O Si O Si O Si O O Si O Si O O O O Si O O O O O O O O O O Si O Si O Si O O O O O Si O O O O O Hf O Hf Hf Hf Hf O O O O Hf O O Hf O O Hf O O Hf O O Hf O O O Hf O O O O Hf O Hf Hf O O O Hf O Hf O Hf O Hf O O Hf O O O O O O O O O O Hf Hf O Hf O Hf O O Hf O O O Nb O Nb O Nb O O O O Ba O O Nb Ba Nb O O O Nb O O O O", "tags": "0001011001011100000101101101110001101010100110110100101011000011010100011111211122112121222222122211211121212212221112121112222121121121221221121111111111111111111111111", "positions_angstrom": [[5.747, 2.725, 7.802], [1.735, 3.892, 5.833], [0.318, 4.396, 7.979], [6.198, 3.144, 9.356], [6.294, 5.914, 7.662], [4.424, 4.621, 11.417], [1.04, 3.784, 10.172], [0.259, 4.372, 6.352], [9.318, 0.576, 5.571], [7.586, 7.887, 18.739], [5.131, 6.697, 5.566], [0.544, 8.664, 11.999], [0.447, 5.084, 9.408], [0.627, 2.299, 12.278], [8.843, 1.992, 6.231], [10.344, 5.91, 5.949], [7.461, 5.685, 8.764], [9.013, 8.357, 6.211], [1.593, 8.544, 7.935], [6.416, 7.81, 13.929], [6.5, 4.325, 5.611], [5.506, 8.662, 10.091], [0.059, 10.174, 12.38], [5.953, 2.95, 6.212], [1.577, 7.965, 9.428], [7.62, 7.619, 14.979], [3.918, 0.04, 8.798], [9.691, 5.563, 10.376], [9.7, 5.926, 11.978], [4.209, 8.937, 9.156], [9.634, 3.344, 5.742], [9.035, 6.769, 6.413], [1.346, 0.962, 8.604], [1.284, 3.722, 11.739], [6.65, 7.944, 12.295], [6.416, 5.857, 6.032], [0.445, 8.618, 10.347], [2.049, 9.017, 6.453], [6.672, 2.139, 10.579], [10.226, 0.905, 8.634], [7.052, 6.501, 10.106], [4.352, 7.884, 7.905], [3.193, 3.701, 6.561], [1.456, 6.342, 9.362], [5.945, 7.345, 10.949], [0.735, 9.336, 5.595], [2.993, 8.392, 10.058], [4.688, 6.26, 11.24], [9.304, 1.963, 7.8], [7.074, 1.858, 12.168], [8.743, 6.346, 7.986], [9.842, 10.011, 7.908], [0.431, 4.905, 12.541], [4.4, 3.028, 5.648], [9.962, 7.452, 12.367], [3.531, 5.275, 7.042], [4.909, 3.924, 10.027], [2.858, 4.203, 11.88], [7.236, 1.981, 5.896], [2.794, 10.474, 6.56], [9.833, 9.723, 6.308], [7.792, 6.409, 5.458], [10.068, 1.063, 11.767], [8.556, 1.209, 12.294], [3.943, 6.858, 6.668], [9.884, 1.084, 10.178], [7.516, 4.09, 9.081], [1.913, 8.347, 12.672], [2.828, 7.73, 5.855], [3.059, 2.506, 7.683], [2.815, 0.906, 7.913], [5.919, 0.973, 12.899], [0.546, 0.001, 18.777], [0.712, 8.054, 18.941], [9.235, 2.722, 20.838], [6.06, 0.105, 19.865], [0.518, 5.594, 24.112], [5.69, 10.438, 16.896], [9.129, 3.918, 18.702], [7.474, 1.321, 20.55], [2.268, 8.258, 23.007], [7.516, 5.595, 24.112], [7.482, 2.634, 18.969], [9.275, 7.96, 20.781], [7.518, 6.847, 22.528], [6.011, 2.804, 20.927], [9.267, 8.258, 23.01], [4.05, 5.43, 18.698], [7.515, 4.123, 22.724], [5.764, 3.007, 23.014], [0.516, 9.373, 22.724], [9.265, 4.447, 24.539], [7.518, 0.342, 24.118], [7.515, 1.596, 22.536], [2.121, 0.138, 20.701], [0.517, 0.342, 24.118], [5.771, 9.695, 24.539], [2.267, 4.445, 24.542], [0.415, 1.507, 20.401], [0.422, 2.968, 18.887], [7.519, 9.376, 22.721], [4.01, 8.274, 18.903], [5.926, 9.216, 18.528], [3.965, 2.802, 19.1], [5.762, 1.639, 24.49], [1.939, 2.838, 20.871], [2.265, 6.887, 24.48], [7.484, 6.569, 20.368], [5.766, 6.89, 24.482], [4.015, 5.594, 24.11], [4.089, 6.768, 20.462], [4.013, 4.121, 22.722], [9.265, 9.694, 24.542], [9.268, 1.637, 24.49], [7.782, 6.648, 16.822], [1.116, 5.562, 18.443], [9.395, 9.212, 19.068], [2.264, 1.635, 24.493], [7.352, 1.497, 17.16], [5.764, 4.449, 24.536], [2.247, 3.905, 19.222], [2.337, 5.478, 20.618], [3.2, 0.233, 18.113], [2.264, 3.004, 23.017], [0.516, 6.846, 22.527], [4.017, 6.847, 22.527], [2.269, 9.692, 24.537], [5.731, 5.441, 20.605], [9.269, 6.888, 24.484], [9.192, 0.155, 20.506], [2.326, 8.033, 20.838], [0.516, 1.594, 22.535], [9.376, 5.486, 20.127], [7.243, 5.241, 18.56], [9.265, 3.007, 23.016], [0.615, 6.59, 20.41], [4.014, 1.596, 22.535], [5.769, 8.258, 23.008], [9.403, 5.34, 17.162], [4.019, 0.342, 24.117], [4.021, 9.374, 22.723], [5.848, 7.938, 20.78], [5.726, 3.846, 19.275], [0.517, 4.122, 22.725], [5.594, 6.397, 13.925], [9.504, 7.865, 17.022], [0.533, 6.69, 16.996], [8.026, 10.362, 18.087], [6.814, 4.864, 13.708], [7.396, 3.132, 13.152], [3.848, 1.842, 17.295], [5.756, 7.384, 17.036], [2.459, 2.968, 17.093], [7.239, 1.152, 15.172], [4.111, 1.34, 15.326], [9.992, 3.65, 15.058], [5.208, 4.176, 12.736], [4.006, 5.398, 15.917], [5.609, 0.398, 14.756], [2.801, 6.472, 13.798], [4.019, 6.609, 17.17], [7.341, 4.905, 15.453], [5.63, 2.698, 17.273], [8.949, 2.65, 16.992], [2.204, 9.542, 19.318], [2.371, 7.505, 16.744], [5.431, 9.039, 14.365], [8.326, 5.524, 12.746], [0.712, 5.935, 15.365]]}, "structure_after_r2SCAN": {"cell_angstrom": [10.5, 10.5, 30.0], "elements": "O O O Si O Si O Si O O O Si Si O Si O Si O O Si O O O Si Si O O O Si Si O Si O Si O Si O Si O Si O O Si O Si O O O O Si O O O O O O O O O O Si O Si O Si O O O O O Si O O O O O Hf O Hf Hf Hf Hf O O O O Hf O O Hf O O Hf O O Hf O O Hf O O O Hf O O O O Hf O Hf Hf O O O Hf O Hf O Hf O Hf O O Hf O O O O O O O O O O Hf Hf O Hf O Hf O O Hf O O O Nb O Nb O Nb O O O O Ba O O Nb Ba Nb O O O Nb O O O O", "tags": "0001011001011100000101101101110001101010100110110100101011000011010100011111211122112121222222122211211121212212221112121112222121121121221221121111111111111111111111111", "positions_angstrom": [[5.747, 2.725, 7.802], [1.735, 3.892, 5.833], [0.318, 4.396, 7.979], [6.208, 3.133, 9.348], [6.294, 5.914, 7.662], [4.442, 4.607, 11.388], [1.058, 3.77, 10.148], [0.259, 4.372, 6.352], [9.318, 0.576, 5.571], [7.695, 7.67, 18.609], [5.131, 6.697, 5.566], [0.556, 8.633, 11.995], [0.465, 5.079, 9.405], [0.632, 2.282, 12.247], [8.843, 1.992, 6.231], [10.344, 5.91, 5.949], [7.461, 5.685, 8.764], [9.013, 8.357, 6.211], [1.593, 8.544, 7.935], [6.47, 7.707, 13.882], [6.5, 4.325, 5.611], [5.512, 8.657, 10.084], [0.098, 10.154, 12.382], [5.953, 2.95, 6.212], [1.586, 7.958, 9.427], [7.688, 7.477, 14.898], [3.918, 0.04, 8.798], [9.709, 5.561, 10.356], [9.723, 5.9, 11.964], [4.215, 8.938, 9.158], [9.634, 3.344, 5.742], [9.035, 6.769, 6.413], [1.346, 0.962, 8.604], [1.308, 3.702, 11.711], [6.693, 7.902, 12.259], [6.416, 5.857, 6.032], [0.448, 8.604, 10.342], [2.049, 9.017, 6.453], [6.687, 2.093, 10.529], [10.226, 0.905, 8.634], [7.065, 6.501, 10.092], [4.352, 7.884, 7.905], [3.193, 3.701, 6.561], [1.482, 6.334, 9.358], [5.954, 7.333, 10.929], [0.735, 9.336, 5.595], [2.999, 8.39, 10.052], [4.697, 6.248, 11.206], [9.304, 1.963, 7.8], [7.074, 1.768, 12.115], [8.743, 6.346, 7.986], [9.842, 10.011, 7.908], [0.463, 4.89, 12.496], [4.4, 3.028, 5.648], [9.972, 7.426, 12.361], [3.531, 5.275, 7.042], [4.918, 3.915, 9.995], [2.876, 4.185, 11.846], [7.236, 1.981, 5.896], [2.794, 10.474, 6.56], [9.833, 9.723, 6.308], [7.792, 6.409, 5.458], [10.082, 1.028, 11.758], [8.565, 1.14, 12.26], [3.943, 6.858, 6.668], [9.896, 1.067, 10.174], [7.516, 4.09, 9.081], [1.936, 8.309, 12.636], [2.828, 7.73, 5.855], [3.059, 2.506, 7.683], [2.815, 0.906, 7.913], [5.932, 0.837, 12.794], [0.653, -0.21, 18.647], [0.81, 7.836, 18.803], [9.333, 2.502, 20.698], [6.203, -0.098, 19.677], [0.622, 5.362, 23.977], [5.756, 10.266, 16.771], [9.226, 3.689, 18.589], [7.583, 1.118, 20.43], [2.373, 8.027, 22.873], [7.621, 5.363, 23.977], [7.585, 2.414, 18.839], [9.38, 7.744, 20.647], [7.623, 6.615, 22.394], [6.115, 2.579, 20.79], [9.371, 8.026, 22.876], [4.158, 5.212, 18.573], [7.62, 3.891, 22.59], [5.868, 2.776, 22.88], [0.621, 9.142, 22.59], [9.37, 4.215, 24.405], [7.623, 0.111, 23.983], [7.619, 1.365, 22.402], [2.218, -0.097, 20.586], [0.622, 0.11, 23.984], [5.876, 9.464, 24.405], [2.371, 4.213, 24.407], [0.517, 1.284, 20.27], [0.517, 2.759, 18.763], [7.624, 9.144, 22.586], [4.099, 8.037, 18.763], [6.01, 8.987, 18.387], [4.068, 2.592, 18.998], [5.866, 1.407, 24.356], [2.047, 2.598, 20.73], [2.37, 6.655, 24.345], [7.582, 6.351, 20.244], [5.871, 6.658, 24.347], [4.12, 5.363, 23.976], [4.194, 6.535, 20.335], [4.118, 3.89, 22.587], [9.369, 9.462, 24.408], [9.373, 1.405, 24.356], [7.889, 6.455, 16.738], [1.235, 5.357, 18.311], [9.498, 9.004, 18.935], [2.369, 1.403, 24.358], [7.451, 1.274, 17.046], [5.869, 4.217, 24.402], [2.344, 3.683, 19.104], [2.435, 5.255, 20.497], [3.316, 0.01, 18.006], [2.369, 2.773, 22.882], [0.621, 6.614, 22.392], [4.122, 6.616, 22.392], [2.374, 9.461, 24.403], [5.834, 5.22, 20.489], [9.374, 6.656, 24.349], [9.283, -0.058, 20.346], [2.429, 7.808, 20.699], [0.621, 1.363, 22.4], [9.484, 5.273, 19.993], [7.348, 5.032, 18.444], [9.369, 2.775, 22.881], [0.716, 6.374, 20.285], [4.118, 1.364, 22.4], [5.874, 8.027, 22.873], [9.506, 5.137, 17.053], [4.124, 0.11, 23.983], [4.126, 9.143, 22.589], [5.95, 7.725, 20.622], [5.83, 3.624, 19.149], [0.621, 3.89, 22.59], [5.64, 6.303, 13.85], [9.622, 7.655, 16.874], [0.635, 6.472, 16.87], [8.15, 10.106, 17.875], [6.851, 4.772, 13.669], [7.38, 3.04, 13.099], [3.946, 1.634, 17.206], [5.849, 7.175, 16.921], [2.555, 2.755, 16.998], [7.284, 1.017, 15.048], [4.161, 1.213, 15.216], [10.059, 3.435, 14.944], [5.23, 4.119, 12.676], [4.122, 5.182, 15.782], [5.645, 0.268, 14.659], [2.865, 6.435, 13.771], [4.117, 6.386, 17.045], [7.39, 4.76, 15.405], [5.728, 2.488, 17.171], [9.041, 2.439, 16.866], [2.303, 9.316, 19.2], [2.477, 7.287, 16.58], [5.448, 8.901, 14.316], [8.359, 5.447, 12.701], [0.802, 5.705, 15.238]]}, "run_times": ["melt and quench of 2 cells with the learned potential PET-MAD, 64 runs (169 atoms): 2,236 to 5,344 s each on 4 vCPUs (AMD EPYC, Intel Xeon).", "r²SCAN relaxation, 127 runs (169 atoms): 127 to 1,087 s each on 16 vCPUs (AMD EPYC, Intel Xeon).", "HSE06 single point, 4 runs (169 atoms): 777 to 958 s each on 16 vCPUs (Intel Xeon)."]}